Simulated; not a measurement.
{"material": "amorphous Sn₅₀Zn₃₄Al₁₆ oxide", "nominal_atomic_percent": {"Al": 6.2, "O": 61.24, "Sn": 19.38, "Zn": 13.18}, "how_its_cells_were_made": "The learned potential PET-MAD-S 1.6 cooled 6 melts of about 98 atoms (starting temperature 3200 to 3800 K) at 69 to 83 K/ps, with its pressure corrected to DFT's, to 45% of their starting temperature, and then to 300 K in a few ps. VASP, in r²SCAN+rVV10 without spin, then relaxed each glass's atoms and volume at 0 K. Springs kept the hot anions from pairing. So fast a quench leaves more disorder than a real glass has, and the composition may really crystallise or unmix.", "cell": "Number 5 of 6. One cell's values scatter about the glass's.", "atoms_in_the_cell": {"Al": 6, "O": 60, "Sn": 19, "Zn": 13}, "structure": {"method": "A learned potential's quench, last relaxed in r²SCAN+rVV10 by our DFT code.", "cubic_cell_side_angstrom": 10.606, "positions_angstrom": {"Al": [[3.97, 0.3, 0.5], [3.0, 8.63, 5.4], [4.89, 2.06, 6.38], [4.66, 9.15, 2.6], [0.23, 2.54, 3.35], [0.66, 0.42, 5.14]], "O": [[7.11, 3.33, 4.95], [7.14, 5.97, 4.34], [2.53, 1.8, 0.71], [3.28, 7.03, 10.49], [3.3, 9.11, 3.73], [7.94, 0.9, 4.32], [4.87, 1.38, 4.72], [1.39, 1.03, 3.56], [4.27, 3.71, 5.79], [1.13, 4.58, 5.99], [10.17, 6.28, 4.16], [9.97, 6.79, 1.2], [4.48, 4.36, 2.41], [3.23, 1.98, 7.45], [1.58, 8.93, 8.5], [5.05, 7.32, 2.22], [1.57, 3.69, 3.19], [6.75, 10.07, 9.36], [8.31, 8.19, 3.32], [8.18, 1.1, 7.41], [1.91, 6.36, 3.03], [7.5, 0.0, 1.84], [10.22, 9.73, 4.6], [9.53, 6.79, 6.71], [4.86, 9.3, 0.76], [3.38, 5.58, 7.95], [9.66, 3.92, 2.91], [3.51, 10.4, 9.28], [8.8, 3.77, 7.41], [9.36, 9.04, 8.86], [0.79, 0.76, 9.53], [4.45, 0.61, 2.24], [7.38, 7.81, 0.5], [2.37, 9.89, 1.04], [5.94, 5.55, 10.14], [7.07, 3.22, 9.92], [5.56, 0.53, 7.16], [2.34, 10.39, 5.81], [1.42, 7.9, 6.09], [0.62, 6.21, 8.95], [9.9, 9.72, 1.28], [10.29, 2.07, 5.01], [5.53, 7.8, 8.73], [1.49, 4.79, 0.79], [7.29, 5.27, 1.69], [3.47, 6.65, 5.13], [10.2, 1.75, 1.84], [5.02, 1.6, 10.28], [5.98, 2.94, 7.62], [3.83, 4.03, 10.49], [9.46, 4.25, 10.44], [1.65, 3.7, 8.73], [8.63, 1.04, 10.08], [6.27, 5.8, 7.01], [8.23, 6.17, 8.88], [5.95, 9.65, 3.73], [0.34, 0.57, 6.98], [4.36, 8.72, 6.52], [7.46, 8.5, 6.2], [6.84, 2.69, 2.06]], "Sn": [[2.36, 5.44, 9.69], [2.69, 3.98, 6.95], [8.57, 7.25, 5.05], [8.52, 2.35, 5.87], [5.3, 7.42, 0.06], [9.69, 0.4, 8.5], [0.85, 0.49, 0.99], [6.57, 1.41, 8.89], [5.81, 3.97, 0.81], [8.94, 10.06, 3.17], [8.51, 5.99, 0.23], [0.25, 5.46, 2.32], [6.22, 1.07, 3.2], [2.16, 0.17, 7.83], [0.16, 7.77, 7.81], [2.8, 3.55, 1.67], [7.08, 4.55, 8.31], [1.41, 6.25, 4.98], [8.12, 9.68, 0.17]], "Zn": [[8.8, 2.66, 0.73], [5.01, 9.59, 8.27], [5.98, 9.65, 5.67], [6.91, 7.05, 2.67], [7.33, 7.61, 7.88], [3.24, 0.57, 3.9], [7.81, 4.22, 3.34], [2.42, 8.69, 10.2], [3.35, 2.42, 9.46], [10.27, 4.4, 8.61], [3.86, 6.18, 3.23], [5.87, 4.81, 5.39], [4.58, 6.85, 7.12]]}}, "density": {"method": "The volume that VASP's r²SCAN+rVV10 gave after the learned potential's quench.", "known_error": "It was 4% from the measured density (root mean square) in 45 oxide glasses and dense films.", "g_per_cm3": 5.88}, "thermal_conductivity": {"method": "Calculated by the harmonic theory of Allen and Feldman, in r²SCAN+rVV10 without spin, by our plane-wave PAW DFT code. That relaxed the cell's atoms again at its volume, to 0.003 eV/Å, and found its force constants by perturbation theory, at 500 eV and Γ. They were interpolated to 4×4×4 wavevectors, with the long-ranged forces of the Born charges. A mode's diffusivity sums its couplings to the others by the heat flux, and we gave that sum's delta function a Gaussian's standard deviation of 1.1 meV, which is four spacings of the lower half of the modes. The modes have Bose–Einstein statistics, and the structure is frozen at every temperature. Anharmonicity, the long free paths of sound waves, any electrons' heat and a film's interfaces are left out.", "known_error": "It usually reads low, and it failed its check on films. For about 55 bulk oxide glasses at room temperature, it gave a median 0.8 of the measured value, and 0.65 to 1.1 for eight in ten. About a quarter of those were measured as diffusivities, which we multiplied by our own heat capacities. For 19 oxide and nitride films the median was 0.8 too, but that range was 0.5 to 1.6, and it predicted the changes between one laboratory's films no better than assuming none. In–Zn and In–Ga–Zn oxides read 0.45 to 0.75, and no oxide of Hf or Zr could be checked. Other temperatures are nearly unchecked, and the cold values can be much lower still, as Si₃N₄'s was at 100 K.", "at_300_k_w_per_m_k": 0.79, "along_x_y_and_z_at_300_k_w_per_m_k": [0.762, 0.79, 0.819], "by_temperature_w_per_m_k": {"100 K": 0.427, "150 K": 0.569, "200 K": 0.669, "250 K": 0.74, "300 K": 0.79, "400 K": 0.852, "500 K": 0.886, "600 K": 0.907}}, "dielectric_response": {"method": "Perturbation theory in r²SCAN+rVV10 by our DFT code, on a shifted 2×2×2 mesh, with the ions' part from the harmonic modes at Γ. One soft mode can dominate that part in a cell.", "known_error": "These weren't themselves checked against measurements. In 356 oxide cells both constants were a median 2% above those of a method in VASP, whose static constant erred by about 25% against measured oxides. That one was 1.6 to 1.8 times too high for five of nine films with much La or Zr, and only 0.4 to 0.6 of the four highest measured constants, those of Nb₂O₅, SrTa₂O₆, LaLuO₃ and a bismuth borate.", "electronic_dielectric_constant": 4.04, "static_dielectric_constant": 14.0, "mean_born_charges_e": {"Al": 2.98, "O": -2.02, "Sn": 3.92, "Zn": 2.22}}, "run_times": ["r²SCAN+rVV10 relaxation, perturbation theory with a field and Allen–Feldman sums in our DFT code (98 atoms): 528 s on 16 vCPUs (AMD EPYC)."]}